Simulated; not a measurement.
{"formula": "NiMn3Cr8S16", "space_group": "R3m", "property": "band gap and magnetic moments under pressure", "method": {"name": "r²SCAN, from cells of slightly less and more volume with the shape and atoms relaxed, at 0 K", "program": "dft", "known_error": "In our tests of r²SCAN on nine mostly stiff crystals without moments, the gap's dE/d ln V was on average 1.0 eV from the measured one and its dE/dP 7 meV per GPa, though a soft crystal's error per GPa can be many times that, and those tests say nothing of a magnet's slopes."}, "notes": ["The remaining notes are on the crystal's structure and ground state.", "r²SCAN's large moments can open a gap in a chalcogenide or pnictide of Fe, Co or Ni that is really a metal, as FeSe is, though a real gap may also be over twice as wide.", "r²SCAN can choose the wrong magnetic order, or give one to a crystal that really has none."], "caution": "Some of these results are doubtful; see the notes after them.", "structure": {"cell": {"a": 7.082, "c": 35.065}, "sites": [["Ni", "3a", 0, 0, -0.0015], ["Mn", "3a", 0, 0, 0.1247], ["Mn", "3a", 0, 0, 0.4986], ["Mn", "3a", 0, 0, 0.6249], ["Cr", "3a", 0, 0, 0.3122], ["Cr", "3a", 0, 0, 0.8121], ["Cr", "9b", 0.1655, 0.8345, 0.8954], ["Cr", "9b", 0.1659, 0.8341, 0.3946], ["S", "3a", 0, 0, 0.1927], ["S", "3a", 0, 0, 0.4308], ["S", "3a", 0, 0, 0.6922], ["S", "3a", 0, 0, 0.933], ["S", "9b", 0.152, 0.848, 0.2685], ["S", "9b", 0.1519, 0.8481, 0.7683], ["S", "9b", 0.1759, 0.8241, 0.0219], ["S", "9b", 0.1811, 0.8189, 0.5222]], "relaxed_in": "r²SCAN", "starting_structure": "a guess, made by putting other elements into another crystal's structure, and relaxing or resizing it with learned potentials"}, "values": {"gap_slope_with_pressure_meV_per_GPa": -23.3, "gap_slope_with_log_volume_eV": 2.07, "least_direct_gap_slope_with_log_volume_eV": null, "log_moment_slope_with_log_volume": 0.38, "hydrostatic_bulk_modulus_GPa": 88.7}, "ground_state": {"method": "r²SCAN", "program": "dft", "energy_above_hull_meV_per_atom": 4, "band_gap_eV": 0.44, "magnetic_order": "ferrimagnetic"}, "notes_on_the_results": {"notes": ["With 2% less and more volume (steps of 0.02 in ln V), and the shape and atoms relaxed, in the same magnetic order, the pressure changes by +1.84 and −1.70 GPa, which is a bulk modulus of 88.7 GPa. Each 1% of volume changes a by 0.34% and c by 0.31%.", "The r²SCAN gap changes by −44 meV when squeezed and by +39 meV when stretched, so dE/d ln V is 2.07 eV and dE/dP is −23.3 meV per GPa.", "The least direct gap is given no slope, since the cell folds the bands of a smaller one.", "The integral of the spin density's size, which is 1.52 μB per atom, changes by −0.76% when squeezed and by +0.75% when stretched, so d ln m/d ln V is 0.38. The net moment doesn't change.", "Its elastic constants didn't settle whether the structure is mechanically stable, and these results are for it with its symmetry kept."]}, "run_times": {"this_property": ["r²SCAN relaxation in a fixed cell, 5 runs (28 atoms, 108 k-points, spin-polarised): from 41 s (1 step) to 1.8 min (4 steps) on 16 vCPUs, summing to 6.6 min.", "r²SCAN single point with band energies, 3 runs (28 atoms, 108 k-points, bands at 9 k-points, spin-polarised): 38 to 64 s each on 16 vCPUs (AMD EPYC), summing to 2.4 min.", "Together these used 2.4 vCPU-hours."]}}